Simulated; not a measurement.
{"formula": "CaLaNi8B2", "space_group": "P6/mmm", "property": "relaxed structure and formation energy", "method": {"name": "r²SCAN", "program": "dft", "known_error": "On alloys and other crystals with few anions or none in our tests, it missed measured formation enthalpies by 0.05 eV per atom and volumes by 1.5% on average. Its competing phases and elements may have used any of our builds. Put on one zero, their energies agreed within 0.13 meV per atom in nine of ten, but about one magnetic run in fifty ended in another state."}, "notes": ["A learned potential took the relaxation's first steps, and DFT finished it. No distortion of lower symmetry was looked for, except any that an order of spins or orbitals brings, so the crystal may be unstable against one.", "The hull is built from a list of measured and predicted phases of these elements, in the same method. Most of those were relaxed by a learned potential and then loosely by DFT, which in a few left the potential's cell as it was.", "In our tests the cohesive energies of 22 transition metals missed by 0.4 eV per atom on average, and a compound carries its elements' errors in proportion.", "The states at the Fermi level are averaged over about 0.1 eV.", "A label such as Ni1 counts that element's sites, in the structure's order.", "Our list of phases has no other structure of this formula, so none was compared."], "structure": {"cell": {"a": 5.019, "c": 6.85}, "sites": [["Ca", "1a", 0, 0, 0], ["La", "1b", 0, 0, 0.5], ["Ni", "2d", "1/3", "2/3", 0.5], ["Ni", "6i", 0.5, 0, 0.2025], ["B", "2c", "1/3", "2/3", 0]], "relaxed_in": "r²SCAN", "before_relaxation": {"source": "a calculated one, made by putting other elements into a structure from the Materials Project or the Crystallography Open Database and relaxing it with the learned potential PET-OMat", "space_group": "P6/mmm", "cell": {"a": 5.055, "c": 6.884}, "sites": [["Ca", "1a", 0, 0, 0], ["La", "1b", 0, 0, 0.5], ["Ni", "2d", "1/3", "2/3", 0.5], ["Ni", "6i", 0.5, 0, 0.2025], ["B", "2c", "1/3", "2/3", 0]]}}, "values": {"formation_energy_eV_per_atom": -0.374, "energy_above_hull_meV_per_atom": 0, "cohesive_energy_eV_per_atom": 5.01, "band_gap_eV": 0.0, "states_at_fermi_level_per_eV_per_atom": 0.3, "unenhanced_sommerfeld_coefficient_mJ_per_K2_per_mol_of_atoms": 0.7, "density_g_per_cm3": 7.45, "volume_Å3_per_atom": 12.45, "magnetic_order": "none", "dimensions_of_bonding": 3, "is_polar": false, "nearest_neighbours_Å": {"Ni–B": 2.01, "Ni–Ni": 2.5, "Ca–Ni": 2.87, "La–Ni": 2.9}, "neighbours": {"Ca": "12 Ni at 2.87 Å, 6 B at 2.90 Å and 2 La at 3.42 Å", "La": "18 Ni (6 at 2.90 and 12 at 3.23 Å) and 2 Ca at 3.42 Å", "Ni1": "9 Ni (6 at 2.50 and 3 at 2.90 Å) and 3 La at 2.90 Å", "Ni2": "2 B at 2.01 Å (92° apart), 7 Ni (2 at 2.50, 4 at 2.51 and 1 at 2.77 Å), 2 Ca at 2.87 Å and 2 La at 3.23 Å", "B": "6 Ni at 2.01 Å and 3 Ca at 2.90 Å"}, "lowest_mixture_of_other_formulas": [{"formula": "Ca3Ni7B2", "space_group": "R-3m", "share_of_atoms": 0.333, "formation_energy_eV_per_atom": -0.316, "structure_is_from": "the Materials Project"}, {"formula": "LaNi12B6", "space_group": "Cmc2_1", "share_of_atoms": 0.244, "formation_energy_eV_per_atom": -0.407, "structure_is_from": "the Materials Project"}, {"formula": "LaNi5", "space_group": "P6/mmm", "share_of_atoms": 0.218, "formation_energy_eV_per_atom": -0.235, "structure_is_from": "the Materials Project"}, {"formula": "LaNi4B", "space_group": "Imma", "share_of_atoms": 0.205, "formation_energy_eV_per_atom": -0.383, "structure_is_by_analogy": true}], "energy_above_that_mixture_meV_per_atom": -40}, "notes_on_the_results": {"notes": ["The formation energy is relative to fcc Ca, double hcp La, ferromagnetic fcc Ni and α-rhombohedral B.", "The relaxed crystal is itself among the listed phases, one from OQMD.", "No lower state came from starting with parallel or opposed spins."]}, "run_times": {"relaxation_and_ground_state": ["The learned potential PET-OMat, first guess at the structure, which DFT may not use (12 atoms): 7 s on 4 vCPUs (AMD EPYC).", "r²SCAN single point, 9 runs (12 atoms): from 8 s (294 k-points, light settings) to 21 s (800 k-points) on 4 vCPUs (AMD EPYC), summing to 1.9 min.", "r²SCAN single point, 4 runs (24 atoms, spin-polarised, light settings): from 12 s (147 k-points) to 26 s (120 k-points) on 16 vCPUs (AMD EPYC), summing to 70 s.", "r²SCAN relaxation (12 atoms, 384 k-points, 4 steps): 10 s on 16 vCPUs (AMD EPYC).", "r²SCAN single point with band energies (12 atoms, 384 k-points, bands at 146 k-points): 10 s on 16 vCPUs (AMD EPYC).", "Together these used 32 vCPU-minutes."]}}